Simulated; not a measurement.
{"formula": "C2H10N2Nd2O16S4", "space_group": "P-1", "property": "electronic permittivity and Born charges", "method": {"name": "HSE06 perturbation theory, with the ions held, on the structure from r²SCAN+rVV10", "program": "our DFT code", "known_error": "In our tests of HSE06 on 19 crystals without moments, the electronic permittivity was typically 2% from the measured one, and at worst 35% too low, but no tested crystal was molecular or hydrogen-bonded or had 4f in the core."}, "notes": ["The indices and the reflectance, at normal incidence, hold well below the gap and above the vibrations, and the polarisability is by Clausius and Mossotti's relation. A single permittivity is a mean over directions, and the single index and the reflectance follow from the mean electronic permittivity. The principal indices are listed lowest first, and the birefringence is their spread.", "Tensors have x along a and y in the plane of a and b, and a Born tensor is that of the atom at its site's listed position, with a row for each direction of the field. An element's sites are numbered in the structure's order.", "The structure's stability wasn't tested in HSE06.", "The remaining notes are on the crystal's structure and ground state.", "Nd is calculated as trivalent, with its 4f electrons held in the core, so their moment and levels are left out. Its PAW file is pslibrary's, regenerated with an added f projector that was set by agreement with VASP.", "The gap in r²SCAN+rVV10 is usually too narrow, but the 4f levels that are left out, above all Pr's and Tb's, can really lie inside a wide gap, and make the real one narrower still."], "structure": {"cell": {"a": 5.447, "b": 7.15, "c": 9.681, "alpha": 86.56, "beta": 82.7, "gamma": 80.14}, "sites": [["N", "2i", 0.2188, 0.2656, 0.0085], ["H", "2i", 0.0656, 0.4386, 0.8482], ["H", "2i", 0.0882, 0.1758, 0.0243], ["H", "2i", 0.2624, 0.5414, 0.9429], ["H", "2i", 0.2913, 0.276, 0.1009], ["H", "2i", 0.365, 0.2077, 0.9379], ["Nd", "2i", 0.2062, 0.2214, 0.4597], ["C", "2i", 0.1133, 0.456, 0.952], ["S", "2i", 0.2917, 0.8399, 0.7452], ["S", "2i", 0.2989, 0.7143, 0.3343], ["O", "2i", 0.1006, 0.7381, 0.7034], ["O", "2i", 0.1251, 0.5751, 0.386], ["O", "2i", 0.1547, 0.8974, 0.3935], ["O", "2i", 0.202, 0.9359, 0.8742], ["O", "2i", 0.3391, 0.7303, 0.1839], ["O", "2i", 0.3695, 0.9731, 0.6283], ["O", "2i", 0.4661, 0.3418, 0.6029], ["O", "2i", 0.4707, 0.2968, 0.2418]], "relaxed_in": "r²SCAN+rVV10", "starting_structure": "a measured one from the Crystallography Open Database"}, "values": {"electronic_permittivity": 2.61, "refractive_index": 1.62, "principal_refractive_indices": [1.591, 1.603, 1.653], "birefringence": 0.062, "reflectance_below_the_gap": 0.055, "electronic_polarisability_Å3_per_formula_unit": 30.7, "electronic_permittivity_tensor": [[2.71, -0.01, -0.06], [-0.01, 2.53, -0.01], [-0.06, -0.01, 2.59]], "born_charges_e": [{"site": "N", "mean": -0.61, "tensor": [[-0.61, 0.04, -0.02], [0.04, -0.51, 0.08], [0.09, 0.01, -0.7]]}, {"site": "H1", "mean": 0.09, "tensor": [[0.12, 0.06, 0], [0.06, 0.07, 0], [0, -0.04, 0.08]]}, {"site": "H2", "mean": 0.49, "tensor": [[0.53, 0.2, -0.18], [0.19, 0.44, 0.04], [-0.27, -0.04, 0.51]]}, {"site": "H3", "mean": 0.07, "tensor": [[0.01, 0.01, -0.03], [-0.02, 0.03, -0.03], [0, 0.01, 0.18]]}, {"site": "H4", "mean": 0.55, "tensor": [[0.66, 0.04, 0.41], [-0.07, 0.17, -0.1], [0.42, 0.04, 0.82]]}, {"site": "H5", "mean": 0.5, "tensor": [[0.53, 0.02, -0.24], [0.02, 0.33, 0.11], [-0.29, 0.09, 0.64]]}, {"site": "Nd", "mean": 4.01, "tensor": [[4.56, 0.05, -0.06], [-0.06, 3.94, -0.01], [-0.03, -0.05, 3.51]]}, {"site": "C", "mean": 0.32, "tensor": [[0.23, -0.2, 0.03], [-0.12, 0.53, -0.13], [-0.01, -0.1, 0.2]]}, {"site": "S1", "mean": 3.62, "tensor": [[4.06, 0.09, -0.25], [0.03, 3.14, -0.21], [-0.2, 0.03, 3.67]]}, {"site": "S2", "mean": 3.71, "tensor": [[3.97, -0.27, -0.19], [0.15, 3.58, 0.29], [-0.11, 0.09, 3.59]]}, {"site": "O1", "mean": -1.64, "tensor": [[-2.45, -0.53, -0.69], [-0.44, -1.12, -0.11], [-0.55, -0.09, -1.34]]}, {"site": "O2", "mean": -1.74, "tensor": [[-1.84, -0.36, 0.6], [-0.45, -2.15, 0.24], [0.41, 0.15, -1.24]]}, {"site": "O3", "mean": -1.72, "tensor": [[-1.52, 0.22, 0.41], [0.23, -2.4, -0.57], [0.36, -0.44, -1.23]]}, {"site": "O4", "mean": -1.39, "tensor": [[-1.11, 0.02, 0.3], [-0.03, -1.17, -0.35], [0.26, -0.5, -1.88]]}, {"site": "O5", "mean": -1.36, "tensor": [[-1.08, -0.01, 0.25], [-0.03, -0.88, -0.12], [0.2, 0.04, -2.12]]}, {"site": "O6", "mean": -1.67, "tensor": [[-1.46, 0.01, 0.4], [-0.02, -1.65, 0.79], [0.38, 0.7, -1.89]]}, {"site": "O7", "mean": -1.61, "tensor": [[-2.49, 0.08, -0.9], [-0.04, -1.04, -0.08], [-0.64, -0.02, -1.29]]}, {"site": "O8", "mean": -1.63, "tensor": [[-2.11, 0.54, 0.15], [0.55, -1.3, 0.16], [-0.02, 0.11, -1.5]]}]}, "ground_state": {"method": "r²SCAN+rVV10", "program": "our DFT code", "energy_above_hull_meV_per_atom": 50, "magnetic_order_without_4f_moments": "none"}, "notes_on_the_results": {"notes": ["Light that passes straight through the layers has indices of 1.592 and 1.645, which differ by 0.053."]}, "run_times": {"this_property": ["Our DFT code, HSE06 single point (36 atoms, 8 k-points): 1.8 min on 16 vCPUs (Intel Xeon).", "Our DFT code, HSE06 DFPT permittivity and Born charges with their ground state (36 atoms, 8 k-points): 9.3 min on 16 vCPUs (Intel Xeon).", "Together these used 3.0 vCPU-hours."]}}